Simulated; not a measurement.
{"formula": "BaNi2SbAs", "space_group": "I4mm", "property": "band gap", "method": {"name": "HSE06, without phonons or spin–orbit coupling", "program": "dft", "known_error": "In our tests HSE06 closed several narrow gaps, of up to 0.3 eV, and an optical one of 0.75 eV. A zero can also be false where the real crystal has a lower symmetry."}, "values": {"band_gap_eV": 0.0, "band_gap_with_spin_orbit_eV": null}, "structure": {"cell": {"a": 4.244, "c": 12.165}, "sites": [["Ba", "2a", 0, 0, 0], ["Ni", "4b", 0, 0.5, 0.2313], ["Sb", "2a", 0, 0, 0.3401], ["As", "2a", 0, 0, 0.6495]], "relaxed_in": "r²SCAN", "starting_structure": "a calculated one from the Open Quantum Materials Database"}, "ground_state": {"method": "r²SCAN", "program": "dft", "energy_above_hull_meV_per_atom": 61, "band_gap_eV": 0.0, "band_gap_with_spin_orbit_eV": 0.0, "magnetic_order": "none"}, "notes_on_the_results": {"notes": ["HSE06 with spin–orbit coupling wasn't run, since so plain a metal would have no gap with it either."]}, "run_times": {"this_property": ["HSE06 single point with band energies (5 atoms, 147 k-points, bands at 9 k-points): 25 s on 16 vCPUs (AMD EPYC)."]}}